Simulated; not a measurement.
{"formula": "Cs4FeSe4", "space_group": "P4_2/nmc", "property": "refractive index and optical absorption", "method": {"name": "r²SCAN+rVV10 by independent particles, moved to HSE06's gap, without excitons, local fields, phonons or spin–orbit coupling", "program": "dft", "known_error": "We have no test on magnets, and in our tests on 54 other crystals with direct gaps over 1.2 eV, it missed the refractive index measured below the gap by 3% on average."}, "notes": ["HSE06 can open a false gap in a magnetic chalcogenide, pnictide or intermetallic compound of V, Cr, Fe, Co or Ni that is really a metal, or make a real gap far too wide: in one of our tests three times the measured one.", "The onsets share the error of HSE06's gap. In our tests on 44 magnetic insulators of 3d metals, HSE06 missed the measured gap, mostly an edge of absorption, by 0.7 eV on average, and was usually too wide.", "The remaining notes are on the crystal's structure and ground state.", "r²SCAN+rVV10 can choose the wrong magnetic order, or give one to a crystal that really has none."], "caution": "Some of these results are doubtful; see the notes after them.", "values": {"refractive_index_at_long_wavelengths": 2.56, "electronic_permittivity": 6.61, "refractive_index_at_589_nm": 2.52, "refractive_index_at_589_nm_by_polarisation": {"across c": 2.83, "along c": 1.91}, "birefringence_at_long_wavelengths": 0.36, "birefringence_at_589_nm": 0.919, "abbe_number": null, "onset_of_direct_absorption_at_1_per_μm_eV": 0.55, "onset_above_band_gap_eV": 0.09, "onset_of_direct_absorption_at_10_per_μm_eV": 1.45, "direct_absorption_at_589_nm_per_μm": 14, "efficiency_of_an_ideal_solar_cell_0.5_μm_thick_by_direct_absorption_percent": 10.7}, "structure": {"origin_choice": 2, "cell": {"a": 9.906, "c": 7.222}, "sites": [["Cs", "8g", 0.25, 0.0264, 0.5977], ["Fe", "2a", 0.75, 0.25, 0.75], ["Se", "8g", 0.25, 0.5456, 0.0891]], "relaxed_in": "r²SCAN+rVV10", "starting_structure": "a calculated one from the Alexandria database"}, "ground_state": {"method": "r²SCAN+rVV10", "program": "dft", "energy_above_hull_meV_per_atom": 77, "magnetic_order": "ferromagnetic"}, "notes_on_the_results": {"notes": ["Every transition is moved up by 0.36 eV, which makes the least direct gap 0.55 eV, as in HSE06. The band gap in HSE06 is 0.46 eV, and without phonons nothing is absorbed between the two.", "The transition across r²SCAN+rVV10's least direct gap, at Z, is weak: its Kane energy 2|p|²/m is 0.05 eV, as a mean over polarisations (0.08 across c and 0.00 along c). Several states lie at each end, and the Kane energy is summed over those at one end. The first transition at that point whose mean Kane energy is 1 eV or more lies 1.87 eV higher.", "Some polarisation reaches 1 per μm at 0.55 eV, and at 0.68 eV all of them do, a spread of 0.12 eV. By axis, it is first reached at 0.55 eV across c and 0.68 eV along c.", "Up to 8 eV, the mean ε₂, smoothed by 0.1 eV, has 7 peaks, of which the lowest in energy and the most prominent are 4.5 at 0.7 eV, 3.7 at 2.5 eV, 4.0 at 4.1 eV and 4.4 at 5.2 eV.", "Light of 589 nm lies above the direct gap, so the index there is the real part of a complex one, which we haven't tested and which can change fast with the wavelength. The mean index doesn't rise from 656 nm to 486, where it is 2.45 and 2.27, so it has no Abbe number.", "The mean indices, the absorption, its onsets and the efficiency are from n and k averaged over the three principal polarisations, whose permittivities are the eigenvalues of the complex tensor. The electronic permittivity is the mean of those eigenvalues in the static limit, and so needn't be the mean index squared. At 589 nm the three polarisations have indices of 1.91, 2.83 and 2.83, and coefficients 4πk/λ of 19, 12 and 12 per μm. Where the polarisations differ much, a real film or powder can be far from their mean, depending on its grains' size and orientation.", "Sunlight (AM1.5G) offers 66.8 mA/cm² above the band gap of 0.46 eV, of which a film 500 nm thick on a mirror, with no reflection at its front, absorbs 57.0 by direct transitions. With only the radiative loss of a perfect absorber with that gap, a film's efficiency would be 10.7%. That is as uncertain as the absorption near the edge.", "The shift exceeds the gap that it corrects, so the strength of the absorption near the edge is uncertain. Where that absorption is strong, the index is uncertain too, even at long wavelengths. In a magnet one shift for all transitions is crude, and those within an ion's own shell, which colour many such crystals, are missing.", "The remaining notes are on the crystal's structure and ground state.", "Calculated moments can open a gap as narrow as this crystal's in one that is really a metal, as r²SCAN's do in TaSe₂, though a real gap may also be wider."]}, "run_times": {"this_property": ["HSE06 single point with band energies, 3 runs (18 atoms, 3×3×3 k-mesh, spin-polarised): from 1.7 min (bands at 7 k-points) to 1.8 min (bands at 5 k-points) on 32 vCPUs (Intel Xeon), summing to 5.1 min.", "PBEsol+U single point, 3 runs (18 atoms, 4 k-points, spin-polarised): 16 to 27 s each on 4 vCPUs (Intel Xeon), summing to 60 s.", "PBEsol+U search for the lowest filling of the orbitals (18 atoms, 4 k-points, spin-polarised, light settings): 23 s on 4 vCPUs (Intel Xeon).", "r²SCAN+rVV10 single point with independent-particle optics (18 atoms, 64 k-points, 248 bands, k·p interpolation between the k-points, spin-polarised): 2.5 min on 16 vCPUs (Intel Xeon).", "r²SCAN+rVV10 single point with independent-particle optics (18 atoms, 64 k-points, 1 k-point for the optics, 35 empty bands, spin-polarised): 1.7 min on 16 vCPUs (Intel Xeon).", "Together these used 4.0 vCPU-hours."]}}